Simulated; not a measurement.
{"formula": "Ni7AlAs2Te2", "space_group": "I4/mmm", "property": "electric field gradients and quadrupole couplings", "method": {"name": "r²SCAN", "program": "our DFT code", "known_error": "In our tests on 74 crystals, 83 quadrupole couplings of various elements lay typically 10% from the measured ones, and within 25% four times in five, though small ones can be far off."}, "notes": ["The gradients are for atoms at rest. Vzz is the tensor's principal value of largest size. A coupling is the size of eQVzz/h, for the isotope's tabulated quadrupole moment Q (Stone, IAEA, INDC(NDS)-0833, 2021). A site's number counts its element's sites in the structure's order.", "Spin–orbit coupling is left out, which can move the gradients at and beside Te. In our tests it moved some heavy elements' by next to nothing, and Bi's in Bi₂Se₃ by over half."], "caution": "Some of these results are doubtful; see the notes after them.", "values": {"sites": {"Ni1": {"Vzz_1e21_V_per_m2": -3.61, "asymmetry": 0.0, "isotope": "61Ni", "quadrupole_coupling_size_MHz": 14.1, "highest_NQR_line_MHz": 7.07}, "Ni2": {"Vzz_1e21_V_per_m2": -0.25, "asymmetry": 0.0, "isotope": "61Ni", "quadrupole_coupling_size_MHz": 0.963, "highest_NQR_line_MHz": 0.482}, "Ni3": {"Vzz_1e21_V_per_m2": -0.62, "asymmetry": 0.13, "isotope": "61Ni", "quadrupole_coupling_size_MHz": 2.42, "highest_NQR_line_MHz": 1.22}, "Al": {"Vzz_1e21_V_per_m2": -0.34, "asymmetry": 0.0, "isotope": "27Al", "quadrupole_coupling_size_MHz": 1.2, "highest_NQR_line_MHz": 0.36}, "As": {"Vzz_1e21_V_per_m2": -5.69, "asymmetry": 0.0, "Vzz_axis": "along c (towards a neighbouring Ni)", "isotope": "75As", "quadrupole_coupling_size_MHz": 42.8, "highest_NQR_line_MHz": 21.4}, "Te": {"Vzz_1e21_V_per_m2": null}}}, "structure": {"cell": {"a": 3.65, "c": 27.405}, "sites": [["Ni", "2a", 0, 0, 0], ["Ni", "4e", 0, 0, 0.1988], ["Ni", "8g", 0, 0.5, 0.0624], ["Al", "2b", 0, 0, 0.5], ["As", "4e", 0, 0, 0.1136], ["Te", "4e", 0, 0, 0.2926]], "relaxed_in": "r²SCAN", "starting_structure": "a calculated one from the Alexandria database"}, "ground_state": {"method": "r²SCAN", "program": "our DFT code", "energy_above_hull_meV_per_atom": 49, "magnetic_order": "none"}, "notes_on_the_results": {"notes": ["In 10²¹ V/m², Vzz comes out as −1.1 (asymmetry 0.00) at Te. That isn't given as a value, since it changes much with the k-points.", "By Löwdin's projections, As's p orbital along the axis of Vzz holds 1.31 electrons, and the two across it 1.21 each on average. These counts move charge from anions to cations, so they compare only between sites with like neighbours, and to about 0.03 electron. In our tests an imbalance of under 0.2 electron followed the gradient poorly.", "The gradient at Ni1, Ni2 and Ni3 is less sure than the known error says. In our repeats of gradients over 0.3 × 10²¹ V/m² that passed our other checks, our DFT code's and VASP's sizes differed by over a quarter at 17 of 48 sites of Ni and 12 of 44 of Ir, against 4% of all others.", "At Ni1, Ni2, Ni3 and Al, a coarser mesh of k-points may change the gradient by up to a quarter, or by 0.04 × 10²¹ V/m² where it is small."]}, "run_times": {"this_property": ["Our DFT code, r²SCAN single point with electric field gradients (12 atoms, 1,323 k-points): 11 s on 16 vCPUs (AMD EPYC).", "Our DFT code, r²SCAN single point with electric field gradients (12 atoms, 484 k-points): 39 s on 4 vCPUs (AMD EPYC).", "Our DFT code, r²SCAN single point (12 atoms, 484 k-points): 52 s on 4 vCPUs (AMD EPYC).", "Together these used 9.0 vCPU-minutes."]}}